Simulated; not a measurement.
{"material": "amorphous SiO₂/largely crystalline HfO₂ with an oxide layer of 75% Li and 25% Ta", "family": "dipole layers between amorphous silica and largely crystalline hafnia", "design": {"dopant": "Ta", "codopant": "Li", "share": 75}, "added_cations_1e14_per_cm2": {"Li": 5.44, "Ta": 1.81}, "method": "Learned potentials made this structure. NEP89 quenched the two films, and PET-MAD relaxed them, and then, with every mass set to 25 u, melted the middle of the stack at 5000 K, held it at 3200 K for 4.5 ps, cooled it to 1400 K in 9 ps and then to 100 K, and relaxed it. r²SCAN at 500 eV (PAW, Γ point, dipole correction) then relaxed it for up to 12 steps, towards 0.12 eV/Å. Atoms tagged 0 stayed where the potentials put them, and those tagged 2 moved as one body. The undoped stacks' and crystalline oxides' values were calculated beforehand in the DFT code, with the same PAW files. A threshold shift is the vacuum step of a blank, which is the same stack with a layer of HfO₂, less this stack's.", "check_against_measurements": "This method missed its check: for six elements, differences between mean shifts were 0.32 V off, where 0.25 was allowed and predicting no change gives 0.44. That supports a large change's direction, and not its size. The other quantities are unchecked. No measured shift was compared for Li.", "limits": "There is no silicon channel, gate metal or fixed charge, and the layer was put at the interface by hand. The potentials have no explicit long-range electrostatics. PET-MAD's energies favour large dipoles more than r²SCAN's do, so it probably exaggerates differences between layers. The slab's free faces can set its gap. The melt's height is fixed by an assumed volume for each oxide, which the added thickness mostly repeats.", "note": "This is one small glass. Its step scatters from glass to glass by 0.6 to 1.2 V, depending on the layer, so only the mean of many is a prediction. A state's shares are as the DFT code divides it among the atoms, and another division would give other shares.", "zero_of_the_shifts": "The blank only adds HfO₂ to HfO₂, which should shift nothing, yet its vacuum step lies 0.26 ± 0.05 V from that of the stack with no layer, for an unknown cause. So the zero of these shifts is unsure by about that much, and those from the blank were mostly more negative than the measured ones.", "threshold_shift_of_all_cells_V": {"mean": -0.899, "standard_error": 0.077, "cells": 127, "mean_from_the_stack_with_no_layer": -0.644}, "r2SCAN": {"vacuum_step_hafnia_less_silica_eV": -0.502, "slab_gap_eV": 4.489, "highest_filled_state_shares": {"Si": 0.0, "O": 0.95, "Hf": 0.05, "Li": 0.0, "Ta": 0.0}, "lowest_empty_state_shares": {"Si": 0.03, "O": 0.38, "Hf": 0.08, "Li": 0.01, "Ta": 0.49}, "threshold_shift_V": -1.473, "largest_force_left_eV_per_angstrom": 0.192, "dopants": {"Li": {"effective_coordination_number": 3.3, "oxygen_bond_angstrom": 1.972, "share_of_its_oxygens_on_Si": 0.63, "share_of_its_oxygens_on_Hf": 0.42}, "Ta": {"effective_coordination_number": 4.72, "oxygen_bond_angstrom": 1.91, "share_of_its_oxygens_on_Si": 0.5, "share_of_its_oxygens_on_Hf": 0.4}}, "Si_O_Si_bridges": 43, "oxygens_on_one_Si": 10, "O_O_bonds": 0}, "structure_from_the_learned_potentials": {"cell_angstrom": [10.5, 10.5, 28.0], "elements": "Si Si O O O Si O Si Si O O Si O O Si O O O O O O Si O O Si Si Si Si O O O Si O O O O Si O Si O O O O O Si O O O Si O O Si O Si O O Si O O O Si O Si O O O O O Si O Si O O O O Hf O Hf O Hf O O Hf O Hf Hf O O Hf O O O Hf O Hf O Hf O O O Hf O Hf O Hf Hf O Hf O O O O O O O O O O O O Hf O O O O Hf Hf O O Hf O O O Hf Hf Hf O Hf O O Hf O O O Li Ta O Li Li O Li O O O Ta Li O Li O O", "tags": "0110110001000111101101101011110110011101111111001001001110100000110001002121111122221222211212122111112211122121112121212212121212222122211122111111111111111111", "positions_angstrom": [[5.265, 9.789, 6.249], [7.654, 5.684, 9.32], [2.946, 7.543, 12.597], [4.364, 3.748, 6.654], [8.66, 5.044, 10.428], [0.841, 6.706, 15.153], [2.082, 4.79, 7.305], [4.171, 7.804, 8.262], [0.012, 1.104, 6.976], [1.343, 0.672, 11.524], [4.382, 6.175, 7.982], [0.307, 8.926, 5.984], [2.952, 1.602, 7.459], [3.808, 2.177, 17.261], [9.025, 9.281, 11.11], [10.044, 2.686, 10.627], [7.82, 7.002, 12.832], [5.263, 8.869, 7.627], [0.45, 4.964, 11.584], [3.723, 9.826, 11.819], [6.665, 4.502, 8.775], [3.95, 8.256, 11.496], [1.815, 2.931, 9.206], [0.81, 10.486, 6.088], [10.423, 1.443, 11.562], [8.231, 9.89, 6.221], [3.453, 7.776, 14.24], [6.864, 7.594, 11.613], [8.12, 3.794, 12.954], [10.429, 2.005, 13.108], [0.596, 0.721, 8.474], [9.002, 7.848, 13.68], [0.232, 4.467, 17.247], [3.448, 6.298, 5.613], [4.139, 8.991, 5.323], [7.423, 9.076, 11.282], [2.937, 0.61, 11.303], [6.848, 2.696, 10.756], [2.056, 1.378, 8.792], [8.91, 0.69, 15.296], [9.42, 8.393, 9.798], [5.524, 1.758, 19.011], [6.812, 6.71, 10.264], [3.161, 4.298, 12.944], [10.135, 4.301, 10.4], [3.587, 1.93, 11.915], [1.498, 8.148, 5.193], [10.365, 4.466, 8.781], [6.962, 2.849, 12.373], [6.758, 9.815, 5.563], [2.825, 8.132, 7.404], [5.856, 3.414, 9.681], [8.307, 6.558, 8.074], [2.994, 7.885, 5.796], [3.906, 7.975, 9.885], [3.045, 0.52, 9.701], [4.153, 3.442, 12.02], [8.932, 0.849, 6.613], [9.338, 0.348, 11.088], [9.318, 9.075, 5.295], [3.603, 5.219, 6.874], [0.397, 2.699, 6.866], [4.455, 2.186, 7.261], [5.073, 0.924, 6.424], [4.585, 4.013, 10.546], [9.694, 8.741, 12.501], [5.297, 2.321, 8.66], [10.45, 8.149, 7.403], [1.056, 3.74, 7.974], [5.359, 7.749, 12.093], [9.045, 8.014, 8.232], [8.076, 9.159, 7.654], [1.975, 5.622, 22.747], [8.884, 9.728, 19.014], [8.97, 5.622, 22.743], [8.826, 8.583, 17.199], [0.206, 1.982, 17.118], [3.661, 5.94, 18.683], [7.097, 9.834, 17.064], [7.236, 0.657, 18.668], [8.964, 2.813, 22.803], [1.969, 0.372, 22.753], [0.221, 1.664, 22.381], [0.225, 0.41, 20.797], [9.01, 3.236, 17.49], [8.977, 9.501, 21.283], [8.975, 0.374, 22.755], [0.221, 3.137, 20.995], [3.722, 6.912, 22.379], [3.728, 7.401, 17.201], [5.45, 7.048, 18.982], [5.472, 8.062, 22.806], [7.232, 5.975, 18.652], [5.468, 0.372, 22.739], [2.0, 8.555, 17.442], [7.23, 0.405, 20.797], [1.973, 4.25, 21.276], [8.974, 4.554, 19.151], [2.016, 4.502, 19.13], [1.938, 1.736, 18.901], [5.573, 3.216, 17.491], [5.457, 9.734, 19.12], [8.968, 4.248, 21.277], [7.208, 5.658, 20.797], [0.214, 5.846, 18.657], [3.729, 0.729, 18.717], [5.276, 3.826, 15.476], [5.465, 4.252, 21.28], [1.975, 2.814, 22.804], [0.214, 9.602, 17.189], [1.972, 8.064, 22.805], [1.981, 9.73, 19.119], [0.335, 7.063, 16.67], [5.36, 4.534, 19.044], [7.227, 8.383, 20.994], [8.895, 3.523, 15.427], [5.468, 5.62, 22.758], [8.98, 1.76, 18.949], [3.71, 0.403, 20.792], [1.617, 5.402, 14.701], [5.473, 9.494, 21.276], [5.465, 2.812, 22.804], [9.053, 7.068, 18.597], [3.723, 8.379, 20.986], [7.077, 7.347, 17.093], [3.717, 1.663, 22.373], [1.898, 3.155, 17.388], [3.719, 3.126, 20.978], [1.864, 7.069, 18.833], [7.222, 6.912, 22.381], [0.225, 8.383, 20.984], [0.227, 5.66, 20.792], [7.215, 3.132, 20.984], [0.191, 0.595, 18.633], [0.225, 6.916, 22.375], [1.974, 9.5, 21.278], [3.727, 5.656, 20.795], [5.421, 8.486, 17.525], [7.323, 1.473, 13.203], [3.651, 9.916, 17.144], [7.218, 1.666, 22.375], [8.977, 8.062, 22.807], [7.209, 2.085, 17.158], [7.263, 4.601, 17.222], [9.142, 5.317, 12.528], [3.581, 4.527, 15.039], [4.351, 9.016, 14.617], [7.153, 4.546, 15.264], [1.9, 5.751, 12.431], [2.362, 3.071, 15.302], [3.864, 0.085, 15.39], [3.365, 4.798, 16.987], [8.538, 8.532, 15.037], [10.097, 6.712, 14.077], [8.875, 2.105, 14.232], [7.436, 10.115, 15.133], [4.119, 6.347, 14.63], [1.28, 3.58, 13.749], [1.959, 7.959, 15.032], [5.519, 3.366, 12.87]]}, "structure_after_r2SCAN": {"cell_angstrom": [10.5, 10.5, 28.0], "elements": "Si Si O O O Si O Si Si O O Si O O Si O O O O O O Si O O Si Si Si Si O O O Si O O O O Si O Si O O O O O Si O O O Si O O Si O Si O O Si O O O Si O Si O O O O O Si O Si O O O O Hf O Hf O Hf O O Hf O Hf Hf O O Hf O O O Hf O Hf O Hf O O O Hf O Hf O Hf Hf O Hf O O O O O O O O O O O O Hf O O O O Hf Hf O O Hf O O O Hf Hf Hf O Hf O O Hf O O O Li Ta O Li Li O Li O O O Ta Li O Li O O", "tags": "0110110001000111101101101011110110011101111111001001001110100000110001002121111122221222211212122111112211122121112121212212121212222122211122111111111111111111", "positions_angstrom": [[5.265, 9.789, 6.249], [7.584, 5.731, 9.286], [2.954, 7.276, 12.557], [4.364, 3.748, 6.654], [8.601, 5.133, 10.398], [0.469, 6.429, 14.896], [2.082, 4.79, 7.305], [4.171, 7.804, 8.262], [0.012, 1.104, 6.976], [1.475, 1.251, 11.553], [4.382, 6.175, 7.982], [0.307, 8.926, 5.984], [2.952, 1.602, 7.459], [2.933, 1.694, 17.059], [9.006, 9.221, 11.064], [9.857, 2.655, 10.598], [7.588, 6.962, 12.537], [5.263, 8.869, 7.627], [0.348, 4.839, 11.588], [3.236, 9.713, 11.919], [6.665, 4.502, 8.775], [3.774, 8.237, 11.496], [1.811, 2.93, 9.198], [0.81, 10.486, 6.088], [10.361, 1.452, 11.536], [8.231, 9.89, 6.221], [3.176, 7.35, 14.267], [6.705, 7.716, 11.39], [8.302, 3.649, 12.814], [10.109, 1.663, 13.128], [0.596, 0.721, 8.474], [8.628, 7.72, 13.574], [-0.613, 4.037, 17.064], [3.448, 6.298, 5.613], [4.139, 8.991, 5.323], [7.383, 9.148, 11.043], [2.965, 0.682, 11.315], [6.856, 2.731, 10.667], [2.056, 1.378, 8.792], [8.18, 0.183, 15.101], [9.436, 8.257, 9.813], [4.636, 1.346, 18.857], [6.61, 6.776, 10.084], [3.014, 3.935, 12.83], [10.016, 4.266, 10.373], [4.054, 1.737, 11.851], [1.498, 8.148, 5.193], [10.365, 4.466, 8.781], [7.02, 2.926, 12.257], [6.758, 9.815, 5.563], [2.825, 8.132, 7.404], [5.828, 3.438, 9.653], [8.307, 6.558, 8.074], [2.994, 7.885, 5.796], [3.813, 7.99, 9.872], [3.023, 0.498, 9.715], [4.256, 3.353, 12.011], [8.932, 0.849, 6.613], [9.61, 0.18, 10.892], [9.318, 9.075, 5.295], [3.603, 5.219, 6.874], [0.397, 2.699, 6.866], [4.455, 2.186, 7.261], [5.073, 0.924, 6.424], [4.555, 4.001, 10.526], [9.413, 8.771, 12.586], [5.297, 2.321, 8.66], [10.45, 8.149, 7.403], [1.056, 3.74, 7.974], [5.284, 8.054, 12.012], [9.045, 8.014, 8.232], [8.076, 9.159, 7.654], [1.115, 5.191, 22.57], [8.022, 9.304, 18.856], [8.111, 5.191, 22.567], [7.965, 8.216, 17.045], [-0.645, 1.551, 16.896], [2.88, 5.523, 18.536], [6.272, 9.458, 16.872], [6.358, 0.239, 18.512], [8.104, 2.382, 22.626], [1.11, -0.059, 22.576], [-0.638, 1.233, 22.204], [-0.634, -0.021, 20.621], [8.133, 2.818, 17.364], [8.118, 9.07, 21.107], [8.116, -0.058, 22.578], [-0.639, 2.706, 20.818], [2.863, 6.481, 22.203], [2.885, 6.956, 17.059], [4.647, 6.621, 18.754], [4.612, 7.631, 22.63], [6.417, 5.564, 18.453], [4.608, -0.059, 22.563], [1.2, 8.115, 17.35], [6.371, -0.026, 20.62], [1.114, 3.819, 21.099], [8.119, 4.152, 18.974], [1.192, 4.067, 18.912], [1.064, 1.323, 18.711], [4.677, 2.787, 17.36], [4.605, 9.309, 18.903], [8.108, 3.816, 21.101], [6.349, 5.227, 20.62], [-0.552, 5.414, 18.482], [2.862, 0.291, 18.551], [4.502, 3.102, 15.237], [4.606, 3.821, 21.103], [1.115, 2.383, 22.627], [-0.611, 9.128, 17.049], [1.113, 7.633, 22.629], [1.128, 9.333, 18.982], [-0.025, 6.575, 16.426], [4.53, 4.1, 18.929], [6.367, 7.952, 20.818], [7.988, 3.048, 15.331], [4.608, 5.189, 22.581], [8.148, 1.327, 18.784], [2.851, -0.028, 20.615], [1.189, 5.138, 14.324], [4.614, 9.062, 21.1], [4.606, 2.381, 22.627], [8.316, 6.622, 18.282], [2.864, 7.948, 20.81], [6.278, 6.958, 16.911], [2.858, 1.232, 22.196], [1.05, 2.73, 17.204], [2.86, 2.695, 20.802], [1.068, 6.651, 18.775], [6.362, 6.48, 22.205], [-0.634, 7.952, 20.808], [-0.633, 5.228, 20.616], [6.356, 2.701, 20.808], [-0.654, 0.165, 18.455], [-0.634, 6.485, 22.198], [1.115, 9.069, 21.101], [2.867, 5.224, 20.619], [4.593, 8.072, 17.248], [7.076, 1.425, 12.933], [2.766, 9.486, 16.987], [6.358, 1.235, 22.199], [8.118, 7.631, 22.63], [6.349, 1.675, 17.054], [6.346, 4.192, 17.041], [9.018, 5.316, 12.446], [2.93, 4.055, 14.904], [4.124, 8.479, 14.914], [6.26, 3.987, 15.061], [1.879, 5.473, 12.328], [1.518, 2.796, 15.118], [3.186, -0.358, 15.33], [2.783, 4.301, 16.864], [7.919, 8.149, 14.924], [9.71, 6.559, 13.874], [8.477, 1.671, 14.202], [6.625, 9.66, 14.98], [3.689, 5.874, 14.654], [0.501, 3.526, 13.466], [1.589, 7.662, 14.77], [5.648, 3.634, 12.81]]}, "run_times": ["melt and quench of 2 cells with the learned potential PET-MAD, 64 runs (160 atoms): 2,686 to 5,239 s each on 4 vCPUs (AMD EPYC, Intel Xeon).", "r²SCAN relaxation, 127 runs (160 atoms): 99 to 911 s each on 16 vCPUs (AMD EPYC, Intel Xeon).", "HSE06 single point, 3 runs (160 atoms): 622 to 738 s each on 16 vCPUs (Intel Xeon)."]}